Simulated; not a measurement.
{"material": "amorphous Sb₅₀As₁₇Se₃₃", "nominal_atomic_percent": {"As": 17.0, "Sb": 50.0, "Se": 33.0}, "how_its_cells_were_made": "A learned potential (a NEP) cooled 6 melts of about 100 atoms (starting temperature 1200 K) at 0.7 to 2.1 K/ps, under 0.3 GPa, and another, PET-MAD, annealed them. VASP, in r²SCAN+rVV10 without spin, then relaxed each glass's atoms and volume at 0 K. The melts were cooled under a load, which was chosen to bring six trial glasses near their measured densities. So fast a quench leaves more disorder than a real glass has, and the composition may really crystallise or unmix.", "cells": 6, "density": {"method": "The volume that VASP's r²SCAN+rVV10 gave after the learned potential's quench.", "known_error": "It was about 4% under the measured density in 32 chalcogenide glasses and films.", "g_per_cm3": 5.61}, "thermal_conductivity": {"method": "Calculated by the harmonic theory of Allen and Feldman, in r²SCAN+rVV10 without spin, by our plane-wave PAW DFT code. That relaxed each cell's atoms again at its volume, to 0.003 eV/Å, and found its force constants by perturbation theory, at 300 eV and Γ. They were interpolated to 4×4×4 wavevectors, with the long-ranged forces of the Born charges. Those forces are left out in cells 1, 2, 3 and 4, and the levels there are smeared by 0.05 eV. A mode's diffusivity sums its couplings to the others by the heat flux, and we gave that sum's delta function a Gaussian's standard deviation of 0.32 to 0.36 meV, which is four spacings of the lower half of the modes. The modes have Bose–Einstein statistics, and the structure is frozen at every temperature. Anharmonicity, the long free paths of sound waves, any electrons' heat and a film's interfaces are left out.", "known_error": "It usually reads low, and it failed its check on changes. For about 35 chalcogenide glasses and films at room temperature, it gave a median of about 0.75 of the measured value, and 0.6 to 1.15 for eight in ten. Most bulk selenides read about 0.7, as did Ge₂Sb₂Te₅, the best-measured film, while one laboratory's films and two Te-rich glasses mostly read high. It followed the changes among bulk Ge–Ga–Se glasses, but among like tellurides it did worse than assuming none. Other temperatures are unchecked, and many such glasses soften or crystallise below 600 K.", "numerical_tests": "In tests on about ten chalcogenide cells, another k-point moved the value at 300 K by up to 4%, and the recommended 500 eV by about 1% at most. Leaving out the Born charges' forces lowered it by 2 to 6%. VASP's force constants, with our own sum, gave 7% more in one cell. Twice the atoms moved GeSe₂'s by −1 ± 3%.", "cautions": ["Some of these results are doubtful; see the notes after them."], "at_300_k_w_per_m_k": 0.18, "its_standard_error_over_the_cells": 0.004, "by_cell_at_300_k_w_per_m_k": {"1": 0.179, "2": 0.181, "3": 0.18, "4": 0.173, "5": 0.168, "6": 0.197}, "thermal_diffusivity_at_300_k_mm2_per_s": 0.132, "by_temperature_w_per_m_k": {"100 K": 0.164, "150 K": 0.173, "200 K": 0.177, "250 K": 0.179, "300 K": 0.18, "400 K": 0.181, "500 K": 0.181, "600 K": 0.182}, "notes_on_the_results": {"cautions": ["In cell 6, some interpolated modes away from Γ are imaginary, and are left out.", "Cell 1: Its response to a field was very uneven, or off by over 10% by the program's estimate, so it was run again without the field.", "Cell 4: Its response to a field was very uneven, or off by over 10% by the program's estimate, so it was run again without the field."]}}, "minimum_thermal_conductivity": {"method": "Cahill and Pohl's formula, for comparison, with the speeds of sound from Voigt's averages of VASP's r²SCAN+rVV10 elastic constants. For those a learned potential proposed how the ions follow a strain.", "known_error": "It reads high. For about 35 chalcogenides, the value at 300 K was a median 1.3 times the measured one, and 1.1 to 2.1 for eight in ten. Such cells' Young's moduli average about 14% under the measured ones, so the speeds are probably a little low.", "longitudinal_and_transverse_speeds_km_per_s": [2.54, 1.4], "at_300_k_w_per_m_k": 0.31, "at_high_temperature_w_per_m_k": 0.31}, "thermodynamics": {"method": "Our harmonic sums over the same r²SCAN+rVV10 modes of our DFT code, at constant volume.", "known_error": "They weren't checked against measurements. They leave out anharmonicity, expansion, the glass transition and the configurational entropy.", "heat_capacity_j_per_g_k": {"100 K": 0.194, "150 K": 0.221, "200 K": 0.233, "250 K": 0.239, "300 K": 0.242, "400 K": 0.246, "500 K": 0.247, "600 K": 0.248}, "vibrational_entropy_at_300_k_j_per_k_and_mole_of_atoms": 44.8, "zero_point_energy_mev_per_atom": 21.5}, "vibrations": {"method": "Our sums over the same harmonic r²SCAN+rVV10 modes and Allen–Feldman diffusivities of our DFT code, with the cells pooled. A participation ratio is 1 where all atoms share a mode's energy equally.", "known_error": "They weren't checked against measurements. In four cells of various glasses, VASP's wavenumbers agreed within about 5 cm⁻¹ (root mean square). So small a cell describes the lowest band poorly, and overstates a localised mode's participation ratio.", "columns": ["per cent of the modes", "their mean diffusivity in mm²/s", "per cent of the conductivity at 300 K", "their mean participation ratio at Γ", "per cent of the infrared intensity at Γ, by the Born charges of cells 5 and 6"], "by_wavenumber_per_cm": {"0 to 20": [2.0, 0.608, 9.6, 0.3, 1.5], "20 to 40": [9.3, 0.322, 23.2, 0.49, 3.8], "40 to 60": [13.3, 0.226, 23.2, 0.5, 4.9], "60 to 80": [13.3, 0.17, 17.4, 0.48, 7.8], "80 to 100": [10.7, 0.121, 10.0, 0.39, 11.4], "100 to 120": [6.7, 0.075, 3.8, 0.26, 9.7], "120 to 140": [4.9, 0.041, 1.5, 0.14, 10.5], "140 to 160": [8.4, 0.041, 2.6, 0.17, 14.3], "160 to 180": [9.5, 0.047, 3.3, 0.21, 16.3], "180 to 200": [11.4, 0.045, 3.8, 0.23, 12.3], "200 to 220": [7.6, 0.027, 1.5, 0.14, 6.0], "220 to 240": [2.2, 0.003, 0.0, 0.04, 1.5], "240 to 260": [0.7, 0.001, 0.0, 0.03, 0.0], "260 to 280": [0.1, 0.0, 0.0, 0.02, 0.0]}}, "notes_on_the_results": {"remarks": ["1 of the 6 melts showed Bragg peaks at first, and ended amorphous only when cooled again, faster."]}, "run_times": ["r²SCAN+rVV10 relaxation, perturbation theory with a field and Allen–Feldman sums in our DFT code, 4 runs (98 to 102 atoms): 823 to 1,274 s each on 16 vCPUs (AMD EPYC).", "r²SCAN+rVV10 relaxation, perturbation theory and Allen–Feldman sums in our DFT code, 4 runs (98 to 102 atoms): 853 to 1,163 s each on 16 vCPUs (AMD EPYC)."]}